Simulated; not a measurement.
{"formula": "NaLiY2S4", "space_group": "Imma", "property": "Bader charges", "method": {"name": "r²SCAN, with Bader's analysis of the density", "program": "our DFT code", "known_error": "In our tests on over 100 crystals, our DFT code's and VASP's mean charges of an element differed by 0.01 e in the median, and by about 0.3 e at most, in perchlorates, where our DFT code's match a calculation with all the electrons."}, "notes": ["A Bader charge is not an oxidation state: in a salt it's usually smaller, and in an alloy it also counts how the atoms share the space.", "Our own script averages the atoms' charges, and gives any maximum of the density on a bond between two like atoms of a non-metal or metalloid to those atoms.", "The remaining notes are on the crystal's structure and ground state.", "The gap in r²SCAN is typically 20 to 30% too narrow, by our tests."], "structure": {"cell": {"a": 7.849, "b": 7.913, "c": 11.154}, "sites": [["Na", "4c", 0.25, 0.25, 0.25], ["Li", "4a", 0, 0, 0], ["Y", "4b", 0, 0, 0.5], ["Y", "4d", 0.25, 0.25, 0.75], ["S", "8h", 0, 0.0106, 0.7466], ["S", "8i", 0.2447, 0.25, 0.505]], "relaxed_in": "r²SCAN", "starting_structure": "a calculated one from the Alexandria database"}, "values": {"mean_charges_e": {"Na": 0.86, "Li": 0.92, "Y": 2.03, "S": -1.46}, "mean_basin_volumes_Å3": {"Na": 8.8, "Li": 4.2, "Y": 14.2, "S": 32.9}}, "ground_state": {"method": "r²SCAN", "program": "our DFT code", "energy_above_hull_meV_per_atom": 10, "magnetic_order": "none"}, "run_times": {"this_property": ["Our DFT code, r²SCAN single point with Bader charges (16 atoms, 5×5×5 k-mesh): 18 s on 4 vCPUs (Intel Xeon)."]}}